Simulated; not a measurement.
{"material": "Zr₃Ir on AlN(10-10)", "family": "contacts to nitride semiconductors", "design": {"semiconductor": "AlN", "face": "(10-10)", "contact": "Zr3Ir"}, "name": "Zr₃Ir on AlN(10-10)", "semiconductor": "AlN", "semiconductor_face": "(10-10)", "contact": "Zr3Ir", "contact_structure": "relaxed from COD 2020030", "contact_space_group": "I-42m", "spin": "none, so any magnetic order is left out", "terminating_element": null, "segregated_element": null, "method": "Periodic cells of alternating semiconductor and contact, each with two interfaces and its own orientation of the contact, which takes the strain. The learned potential PET-MAD chose each cell's endings and arrangement. Our DFT code then relaxed all but the semiconductor's middle in r²SCAN (PAW, 480 eV). A barrier joins r²SCAN's Fermi level to the bulk's HSE06 band edges through the electrostatic potential in that middle, with spin–orbit coupling in the valence edge. It and the interface energy are means of the cell's two interfaces. The interface energy is against the bulk semiconductor and the strained contact, whose strain energy is the learned potential's, at the chemical potentials given, which are in the middle of any range that is left free, and against the pure element for any added atoms. That with no reservoir has each cell at the potentials that favour it least, of those that the two crystals allow. A relaxation has settled once its forces are under 0.12 eV/Å and the next step promises under 0.03 eV, or once they are under 0.35 eV/Å and two steps have gained under 0.03 eV.", "check_against_measurements": {"summary": "This method failed its comparison with measurements on such contacts. Against published electron barriers of 13 contacts on GaN and AlN, it was 1.16 eV off (root mean square), though studies of n-type and p-type layers differ by more than that among themselves. Within one study, the difference between two contacts was 1.00 eV off, which is worse than the 0.42 eV of predicting none. AlGaN₂, BN, most compounds and interface energies are unchecked. That comparison came before the search was made to favour stoichiometric faces, and a rerun of most of its cases was still worse than predicting none. The calculated gaps of GaN and AlN are 3.15 and 5.61 eV, against a measured 3.43 (Liu et al., MRS Proceedings) and 6.02 (Physical Review B 82, 075208, 2010). So these values are this method's, and aren't known to be a real contact's.", "properties": {}}, "notes": ["with one cell, the barrier is that of the arrangement found, and another search could give a different one", "every interface is clean and at 0 K; the search lets the outer 3 to 4 Å of each crystal mix, which for a reactive metal can take up most or all of the contact, as that may be only 11 Å thick", "the search is short and can miss the lowest arrangement, and the barriers have no image lowering or band bending", "the k-mesh is shifted to leave out the zone's centre, so states at a band's very edge aren't sampled; a negative barrier means that the Fermi level lies in the band, and its size is rough", "VASP supplied the band edges' small steps from the k-mesh to the true extrema, and the spin–orbit shift", "in choosing the cells, any more or less N than a stoichiometric face has was priced at whichever end of the semiconductor's range of chemical potentials favours it least"], "electron_barrier_eV": 2.29, "hole_barrier_eV": 3.31, "hse06_band_gap_eV": 5.61, "interface_energy_J_per_m2": 1.46, "interface_energy_with_no_reservoir_J_per_m2": 1.56, "values_are": "means over the cells", "cells_without_a_result": 0, "barrier_standard_error_eV": 0.27, "barrier_standard_error_is": "from the 0.27 eV by which such a contact's cells usually scatter", "chemical_potentials_against_the_elements_eV": {"Al": -1.63, "N": -1.63, "Zr": -0.39, "Ir": -1.16}, "cells": [{"contact_face": "(100)", "contact_strains_percent": [4.2, -3.8], "area_angstrom2": 61.8, "formula": "Al76Ir13N76Zr37", "electron_barrier_eV": 2.29, "hole_barrier_eV": 3.31, "interface_energy_J_per_m2": 1.46, "rough_electron_barriers_at_the_semiconductors_upper_and_lower_faces_from_the_field_in_its_middle_eV": [2.38, 2.2], "k_mesh": [4, 4, 1], "largest_force_eV_per_angstrom": 0.034, "relaxation_settled": true, "thickest_mixed_layer_angstrom": 0.0, "contact_atoms": 50, "contact_atoms_over_3.6_angstrom_from_the_semiconductors": 34, "structure_from_the_learned_potential": {"lattice_angstrom": [[3.106, 4.974, 0.0], [-9.318, 4.974, 0.0], [1.655, -2.986, 42.984]], "species": ["Zr", "Zr", "Ir", "Zr", "Ir", "Ir", "Zr", "Zr", "Zr", "Zr", "Al", "N", "Al", "Al", "N", "Al", "N", "N", "N", "N", "N", "Al", "Al", "Al", "N", "Al", "Al", "N", "Al", "Al", "N", "N", "Al", "N", "N", "N", "N", "N", "Al", "Al", "Al", "Al", "Al", "N", "Al", "N", "Al", "N", "Al", "N", "Al", "N", "Al", "N", "Al", "N", "Al", "N", "Al", "N", "Al", "N", "Al", "N", "Al", "N", "Al", "N", "Al", "N", "Al", "N", "Al", "N", "Al", "N", "Al", "N", "Al", "N", "Al", "N", "Al", "N", "Al", "N", "Al", "N", "Al", "N", "Al", "N", "Al", "N", "Al", "N", "Al", "N", "Al", "N", "Al", "N", "Al", "N", "Al", "N", "Al", "N", "Al", "N", "Al", "N", "Al", "N", "Al", "N", "Al", "N", "Al", "N", "Al", "N", "Al", "Al", "Al", "Al", "N", "N", "N", "N", "Al", "Al", "Al", "Al", "N", "N", "N", "N", "N", "N", "Al", "Al", "N", "N", "Al", "Al", "Al", "Al", "Al", "Al", "N", "N", "N", "N", "N", "N", "N", "N", "Al", "Al", "Al", "Al", "Zr", "Zr", "Zr", "Zr", "Ir", "Ir", "Zr", "Zr", "Zr", "Zr", "Zr", "Ir", "Ir", "Zr", "Zr", "Zr", "Zr", "Zr", "Zr", "Ir", "Ir", "Zr", "Zr", "Zr", "Zr", "Zr", "Zr", "Ir", "Ir", "Zr", "Zr", "Zr", "Zr", "Zr", "Zr", "Ir", "Ir", "Zr", "Zr", "Zr"], "cartesian_positions_angstrom": [[-1.284, 3.246, -15.567], [-3.683, 5.569, -14.846], [0.827, 5.649, -14.93], [-8.846, 5.54, -14.674], [-6.235, 5.54, -13.913], [-1.416, 5.052, -13.548], [1.218, 3.392, -13.25], [-4.728, 2.705, -13.197], [-4.887, 7.88, -13.115], [-1.673, 2.008, -12.744], [-3.012, 4.933, -11.395], [-3.087, 7.999, -11.357], [-6.182, 4.988, -11.378], [-9.271, 5.027, -11.308], [-6.206, 8.086, -11.281], [-0.155, 4.956, -11.22], [-0.01, 3.046, -11.201], [-3.149, 2.999, -11.221], [1.519, 5.629, -10.419], [-4.617, 5.537, -10.424], [-7.72, 5.555, -10.368], [-7.735, 7.44, -10.32], [-4.629, 7.424, -10.312], [-1.586, 7.424, -10.26], [-1.615, 5.532, -10.228], [-1.574, 2.552, -10.156], [1.55, 4.986, -8.542], [1.558, 3.091, -8.556], [-7.75, 4.97, -8.552], [-4.65, 4.98, -8.56], [-4.65, 8.041, -8.562], [-4.67, 3.082, -8.519], [-1.572, 4.988, -8.443], [-1.558, 3.096, -8.433], [0.007, 0.593, -7.666], [-6.207, 5.568, -7.66], [0.011, 5.573, -7.627], [-3.132, 5.576, -7.612], [-6.208, 7.466, -7.633], [-3.116, 7.47, -7.604], [0.024, 2.491, -7.601], [-3.126, 2.493, -7.58], [-3.114, 4.988, -5.81], [-3.111, 3.091, -5.821], [0.005, 4.984, -5.813], [0.006, 3.086, -5.833], [-6.209, 4.993, -5.833], [-3.108, 8.067, -5.838], [0.002, 0.012, -5.832], [-6.21, 8.059, -5.853], [-4.659, 2.501, -4.931], [-1.553, 5.576, -4.931], [-1.553, 2.501, -4.931], [1.553, 5.576, -4.931], [-4.659, 7.475, -4.931], [-4.659, 5.576, -4.931], [1.553, 2.501, -4.931], [-7.765, 5.576, -4.931], [-1.553, 4.988, -3.138], [-1.553, 3.089, -3.138], [1.553, 4.988, -3.138], [1.553, 3.089, -3.138], [-4.659, 4.988, -3.138], [-4.659, 3.089, -3.138], [-7.765, 4.988, -3.138], [-4.659, 8.062, -3.138], [-3.106, 2.501, -2.242], [0.0, 5.576, -2.242], [0.0, 2.501, -2.242], [0.0, 0.602, -2.242], [-3.106, 7.475, -2.242], [-3.106, 5.576, -2.242], [-6.212, 7.475, -2.242], [-6.212, 5.576, -2.242], [0.0, 4.988, -0.448], [0.0, 3.089, -0.448], [0.0, 0.014, -0.448], [-6.212, 8.062, -0.448], [-3.106, 4.988, -0.448], [-3.106, 3.089, -0.448], [-6.212, 4.988, -0.448], [-3.106, 8.062, -0.448], [-1.553, 2.501, 0.448], [1.553, 5.576, 0.448], [1.553, 2.501, 0.448], [-7.765, 5.576, 0.448], [-4.659, 2.501, 0.448], [-1.553, 5.576, 0.448], [-4.659, 7.475, 0.448], [-4.659, 5.576, 0.448], [1.553, 4.988, 2.242], [1.553, 3.089, 2.242], [-7.765, 4.988, 2.242], [-4.659, 8.062, 2.242], [-1.553, 4.988, 2.242], [-1.553, 3.089, 2.242], [-4.659, 4.988, 2.242], [-4.659, 3.089, 2.242], [0.0, 2.501, 3.138], [0.0, 0.602, 3.138], [-6.212, 7.475, 3.138], [-6.212, 5.576, 3.138], [-3.106, 2.501, 3.138], [0.0, 5.576, 3.138], [-3.106, 7.475, 3.138], [-3.106, 5.576, 3.138], [0.0, 0.014, 4.931], [-6.212, 8.062, 4.931], [-6.212, 4.988, 4.931], [-3.106, 8.062, 4.931], [0.0, 4.988, 4.931], [0.0, 3.089, 4.931], [-3.106, 4.988, 4.931], [-3.106, 3.089, 4.931], [1.552, 2.502, 5.818], [-7.766, 5.577, 5.837], [-4.66, 7.473, 5.817], [-4.659, 5.575, 5.838], [-1.551, 2.502, 5.821], [1.552, 5.577, 5.839], [-4.657, 2.5, 5.819], [-1.553, 5.575, 5.841], [-7.768, 4.985, 7.619], [-4.658, 4.983, 7.622], [1.553, 4.988, 7.623], [-1.55, 4.987, 7.627], [1.551, 3.09, 7.618], [-4.663, 8.06, 7.617], [-1.545, 3.089, 7.624], [-4.653, 3.084, 7.623], [-3.108, 7.465, 8.485], [-6.219, 7.469, 8.492], [-3.094, 2.5, 8.502], [0.007, 2.503, 8.507], [-6.215, 5.571, 8.534], [-0.001, 0.604, 8.543], [-3.107, 5.569, 8.544], [0.003, 5.575, 8.551], [-3.115, 8.049, 10.284], [-6.228, 8.058, 10.296], [-6.217, 4.965, 10.307], [-6.216, 9.949, 10.314], [-3.079, 3.092, 10.309], [0.023, 3.09, 10.318], [0.008, 4.986, 10.333], [-3.107, 4.984, 10.33], [-1.548, 7.485, 11.138], [-4.677, 7.45, 11.143], [-1.52, 2.528, 11.2], [-7.754, 7.45, 11.203], [-4.677, 5.569, 11.242], [-7.765, 5.554, 11.244], [-1.547, 5.595, 11.253], [1.555, 5.596, 11.268], [-4.654, 3.182, 12.874], [-4.724, 8.001, 12.91], [1.58, 3.069, 12.979], [-1.446, 3.207, 12.969], [1.674, 4.98, 13.048], [-7.858, 4.972, 13.038], [-4.751, 5.067, 13.083], [-1.565, 5.094, 13.087], [-3.051, 2.627, 14.122], [-3.096, 7.679, 14.135], [0.077, 2.753, 14.38], [-6.199, 7.745, 14.395], [-6.617, 5.21, 15.137], [0.977, 5.342, 15.418], [-1.472, 5.81, 16.136], [-4.294, 4.622, 16.167], [-9.024, 5.223, 16.512], [-1.863, 2.756, 17.196], [-3.965, 7.643, 17.247], [-7.694, 7.673, 16.958], [-4.427, 2.736, 18.211], [0.631, 4.859, 18.269], [-6.391, 5.615, 18.216], [-2.853, 5.222, 18.95], [0.05, 1.865, 19.317], [-5.797, 8.596, 19.345], [-3.067, 2.018, 20.471], [-0.906, 4.141, 20.523], [-4.827, 6.305, 20.488], [-5.758, 3.506, 20.452], [1.743, 4.51, 21.5], [-7.471, 6.041, 21.458], [-2.837, 5.255, 22.06], [-4.855, 7.918, 22.632], [-0.911, 2.593, 22.713], [-4.399, 2.722, 22.768], [-7.586, 7.791, 23.595], [-5.565, 4.949, 23.583], [-0.147, 5.456, 23.745], [-9.01, 5.341, 24.278], [-2.976, 6.834, 24.88], [-2.756, 3.58, 24.963], [-6.079, 7.087, 25.672], [-7.089, 4.17, 25.686], [-1.749, 1.2, 25.869], [0.476, 3.462, 26.176], [-4.778, 4.573, 27.148], [-1.457, 5.686, 27.175]]}, "structure_relaxed_in_r2scan": {"lattice_angstrom": [[3.106, 4.974, 0.0], [-9.318, 4.974, 0.0], [1.725, -2.993, 42.905]], "species": ["Zr", "Zr", "Ir", "Zr", "Ir", "Ir", "Zr", "Zr", "Zr", "Zr", "Al", "N", "Al", "Al", "N", "Al", "N", "N", "N", "N", "N", "Al", "Al", "Al", "N", "Al", "Al", "N", "Al", "Al", "N", "N", "Al", "N", "N", "N", "N", "N", "Al", "Al", "Al", "Al", "Al", "N", "Al", "N", "Al", "N", "Al", "N", "Al", "N", "Al", "N", "Al", "N", "Al", "N", "Al", "N", "Al", "N", "Al", "N", "Al", "N", "Al", "N", "Al", "N", "Al", "N", "Al", "N", "Al", "N", "Al", "N", "Al", "N", "Al", "N", "Al", "N", "Al", "N", "Al", "N", "Al", "N", "Al", "N", "Al", "N", "Al", "N", "Al", "N", "Al", "N", "Al", "N", "Al", "N", "Al", "N", "Al", "N", "Al", "N", "Al", "N", "Al", "N", "Al", "N", "Al", "N", "Al", "N", "Al", "N", "Al", "Al", "Al", "Al", "N", "N", "N", "N", "Al", "Al", "Al", "Al", "N", "N", "N", "N", "N", "N", "Al", "Al", "N", "N", "Al", "Al", "Al", "Al", "Al", "Al", "N", "N", "N", "N", "N", "N", "N", "N", "Al", "Al", "Al", "Al", "Zr", "Zr", "Zr", "Zr", "Ir", "Ir", "Zr", "Zr", "Zr", "Zr", "Zr", "Ir", "Ir", "Zr", "Zr", "Zr", "Zr", "Zr", "Zr", "Ir", "Ir", "Zr", "Zr", "Zr", "Zr", "Zr", "Zr", "Ir", "Ir", "Zr", "Zr", "Zr", "Zr", "Zr", "Zr", "Ir", "Ir", "Zr", "Zr", "Zr"], "cartesian_positions_angstrom": [[-1.243, 3.182, -15.51], [-3.684, 5.513, -14.76], [0.808, 5.534, -14.906], [-8.838, 5.505, -14.609], [-6.2, 5.519, -13.903], [-1.399, 5.038, -13.524], [1.172, 3.314, -13.207], [-4.756, 2.668, -13.234], [-4.908, 7.829, -13.083], [-1.7, 1.983, -12.754], [-3.012, 4.926, -11.398], [-3.103, 8.012, -11.336], [-6.184, 4.994, -11.401], [-9.267, 5.047, -11.33], [-6.198, 8.098, -11.239], [-0.173, 4.971, -11.213], [-0.007, 3.061, -11.175], [-3.145, 3.002, -11.206], [1.521, 5.64, -10.413], [-4.622, 5.541, -10.408], [-7.716, 5.569, -10.357], [-7.731, 7.449, -10.314], [-4.629, 7.43, -10.307], [-1.592, 7.438, -10.278], [-1.622, 5.548, -10.205], [-1.578, 2.564, -10.17], [1.553, 5.0, -8.57], [1.56, 3.104, -8.535], [-7.747, 4.98, -8.569], [-4.651, 4.986, -8.579], [-4.648, 8.051, -8.538], [-4.67, 3.088, -8.508], [-1.575, 4.996, -8.451], [-1.558, 3.103, -8.425], [0.009, 0.601, -7.66], [-6.206, 5.575, -7.651], [0.013, 5.577, -7.62], [-3.135, 5.579, -7.601], [-6.206, 7.473, -7.636], [-3.113, 7.473, -7.61], [0.024, 2.499, -7.61], [-3.127, 2.498, -7.591], [-3.116, 4.988, -5.818], [-3.111, 3.09, -5.812], [0.006, 4.985, -5.824], [0.006, 3.086, -5.823], [-6.209, 4.994, -5.844], [-3.107, 8.068, -5.826], [0.001, 0.015, -5.845], [-6.211, 8.061, -5.84], [-4.659, 2.501, -4.931], [-1.553, 5.576, -4.931], [-1.553, 2.501, -4.931], [1.553, 5.576, -4.931], [-4.659, 7.475, -4.931], [-4.659, 5.576, -4.931], [1.553, 2.501, -4.931], [-7.765, 5.576, -4.931], [-1.553, 4.988, -3.138], [-1.553, 3.089, -3.138], [1.553, 4.988, -3.138], [1.553, 3.089, -3.138], [-4.659, 4.988, -3.138], [-4.659, 3.089, -3.138], [-7.765, 4.988, -3.138], [-4.659, 8.062, -3.138], [-3.106, 2.501, -2.242], [0.0, 5.576, -2.242], [0.0, 2.501, -2.242], [0.0, 0.602, -2.242], [-3.106, 7.475, -2.242], [-3.106, 5.576, -2.242], [-6.212, 7.475, -2.242], [-6.212, 5.576, -2.242], [0.0, 4.988, -0.448], [0.0, 3.089, -0.448], [0.0, 0.014, -0.448], [-6.212, 8.062, -0.448], [-3.106, 4.988, -0.448], [-3.106, 3.089, -0.448], [-6.212, 4.988, -0.448], [-3.106, 8.062, -0.448], [-1.553, 2.501, 0.448], [1.553, 5.576, 0.448], [1.553, 2.501, 0.448], [-7.765, 5.576, 0.448], [-4.659, 2.501, 0.448], [-1.553, 5.576, 0.448], [-4.659, 7.475, 0.448], [-4.659, 5.576, 0.448], [1.553, 4.988, 2.242], [1.553, 3.089, 2.242], [-7.765, 4.988, 2.242], [-4.659, 8.062, 2.242], [-1.553, 4.988, 2.242], [-1.553, 3.089, 2.242], [-4.659, 4.988, 2.242], [-4.659, 3.089, 2.242], [0.0, 2.501, 3.138], [0.0, 0.602, 3.138], [-6.212, 7.475, 3.138], [-6.212, 5.576, 3.138], [-3.106, 2.501, 3.138], [0.0, 5.576, 3.138], [-3.106, 7.475, 3.138], [-3.106, 5.576, 3.138], [0.0, 0.014, 4.931], [-6.212, 8.062, 4.931], [-6.212, 4.988, 4.931], [-3.106, 8.062, 4.931], [0.0, 4.988, 4.931], [0.0, 3.089, 4.931], [-3.106, 4.988, 4.931], [-3.106, 3.089, 4.931], [1.551, 2.502, 5.827], [-7.766, 5.576, 5.829], [-4.662, 7.473, 5.824], [-4.659, 5.574, 5.83], [-1.551, 2.502, 5.829], [1.552, 5.576, 5.832], [-4.658, 2.5, 5.826], [-1.552, 5.574, 5.833], [-7.773, 4.987, 7.625], [-4.662, 4.985, 7.628], [1.55, 4.991, 7.632], [-1.55, 4.988, 7.635], [1.546, 3.093, 7.614], [-4.672, 8.062, 7.612], [-1.546, 3.09, 7.62], [-4.657, 3.085, 7.618], [-3.116, 7.467, 8.49], [-6.228, 7.474, 8.509], [-3.095, 2.502, 8.511], [0.005, 2.508, 8.526], [-6.22, 5.574, 8.521], [-0.004, 0.606, 8.536], [-3.109, 5.57, 8.529], [0.002, 5.575, 8.546], [-3.131, 8.056, 10.265], [-6.244, 8.065, 10.294], [-6.231, 4.972, 10.318], [-6.22, 9.959, 10.333], [-3.079, 3.095, 10.294], [0.022, 3.101, 10.316], [0.007, 4.997, 10.36], [-3.11, 4.989, 10.341], [-1.558, 7.486, 11.12], [-4.689, 7.448, 11.143], [-1.521, 2.538, 11.216], [-7.765, 7.458, 11.24], [-4.685, 5.57, 11.21], [-7.771, 5.562, 11.24], [-1.557, 5.604, 11.241], [1.561, 5.607, 11.266], [-4.672, 3.183, 12.831], [-4.753, 7.991, 12.9], [1.551, 3.081, 13.015], [-1.432, 3.253, 12.96], [1.707, 4.999, 13.073], [-7.849, 4.965, 13.058], [-4.756, 5.063, 13.074], [-1.596, 5.137, 13.122], [-3.048, 2.659, 14.085], [-3.08, 7.589, 14.066], [0.039, 2.861, 14.466], [-6.2, 7.696, 14.409], [-6.597, 5.132, 15.176], [1.091, 5.493, 15.433], [-1.382, 5.842, 16.13], [-4.232, 4.693, 16.126], [-8.973, 5.251, 16.526], [-1.828, 2.779, 17.227], [-3.866, 7.72, 17.205], [-7.504, 7.806, 16.928], [-4.387, 2.77, 18.237], [0.655, 4.794, 18.272], [-6.34, 5.704, 18.217], [-2.799, 5.263, 18.935], [0.07, 1.804, 19.372], [-5.739, 8.683, 19.324], [-3.023, 2.009, 20.445], [-0.912, 4.1, 20.512], [-4.737, 6.405, 20.461], [-5.723, 3.582, 20.422], [1.719, 4.511, 21.54], [-7.398, 6.116, 21.492], [-2.796, 5.28, 22.04], [-4.778, 7.991, 22.631], [-0.936, 2.56, 22.749], [-4.354, 2.736, 22.717], [-7.571, 7.815, 23.645], [-5.514, 5.009, 23.522], [-0.149, 5.434, 23.781], [-9.023, 5.315, 24.302], [-2.899, 6.909, 24.821], [-2.765, 3.572, 24.966], [-5.977, 7.073, 25.625], [-7.018, 4.242, 25.658], [-1.739, 1.158, 25.888], [0.539, 3.419, 26.169], [-4.745, 4.632, 27.179], [-1.398, 5.622, 27.094]]}}], "notes_on_the_results": {"notes": ["the search could add or remove atoms at the chemical potentials given, as if from a reservoir, and the interface energy includes what that gained; had the two crystals been their only source, with pure elements left over, the same cells would give 1.56 J/m², or less if those elements reacted in turn"]}, "run_times": ["structure search with the learned potential PET-MAD (202 atoms): 1,023 s on 16 vCPUs (AMD EPYC).", "r²SCAN relaxation in our DFT code (202 atoms): 223 s on 16 vCPUs (AMD EPYC).", "r²SCAN single point in our DFT code (202 atoms): 1,370 s on 16 vCPUs (Intel Xeon)."]}